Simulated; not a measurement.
{"formula": "Y2MgZr3N6", "space_group": "C2/m", "property": "band gap", "method": {"name": "HSE06, without phonons or spin–orbit coupling", "program": "dft", "known_error": "In our tests HSE06 closed several narrow gaps, of up to 0.3 eV, and an optical one of 0.75 eV. A zero can also be false where the real crystal has a lower symmetry."}, "notes": ["The calculation keeps the crystal's symmetry, so it could miss a gap that needs orbitals or charges to order, or atoms to pair."], "values": {"band_gap_eV": 0.0}, "structure": {"cell": {"a": 14.396, "b": 3.287, "c": 6.621, "beta": 103.89}, "sites": [["Y", "4i", 0.3359, 0, 0.6723], ["Mg", "2a", 0, 0, 0], ["Zr", "2c", 0, 0, 0.5], ["Zr", "4i", 0.3371, 0, 0.1665], ["N", "4i", 0.1617, 0, 0.5935], ["N", "4i", 0.1671, 0, 0.0693], ["N", "4i", 0.4954, 0, 0.254]], "relaxed_in": "r²SCAN", "starting_structure": "a calculated one from the Alexandria database"}, "ground_state": {"method": "r²SCAN", "program": "dft", "energy_above_hull_meV_per_atom": 33, "band_gap_eV": 0.0, "magnetic_order": "none"}, "run_times": {"this_property": ["HSE06 single point with band energies (12 atoms, 96 k-points, bands at 12 k-points): 30 s on 16 vCPUs (AMD EPYC)."]}}